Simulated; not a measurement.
{"formula": "LiBaNpTe3", "space_group": "Cmcm", "property": "refractive index and optical absorption", "method": {"name": "r²SCAN+rVV10 by independent particles, moved to HSE06's gap, without excitons, local fields, phonons or spin–orbit coupling", "program": "dft", "known_error": "We have no test on magnets, and in our tests on 54 other crystals with direct gaps over 1.2 eV, it missed the refractive index measured below the gap by 3% on average."}, "notes": ["In a magnet one shift for all transitions is crude, and those within an ion's own shell, which colour many such crystals, are missing. With Np, spin–orbit coupling could lower the edge by anything from almost nothing to about 1.2 eV, and no value from this spectrum is corrected for that. If p, d or f levels of Np and Te form a band edge, spin–orbit coupling mixes them, which can brighten a weak or forbidden transition, though not one that parity forbids, and can shrink the spread between polarisations. r²SCAN+rVV10 misplaces the f levels of Np, so the transitions from or to them are unreliable.", "Spin–orbit coupling, which is left out, splits a partly filled f shell, and may change the gap and this spectrum markedly.", "The onsets share the error of HSE06's gap. We have no test on such magnets, and in our tests on four magnetic dioxides of actinides HSE06 missed the measured gap by 0.3 eV on average.", "The remaining notes are on the crystal's structure and ground state.", "A partly filled 5f shell has several states in r²SCAN, and a calculation can end in one that is up to 0.1 eV per atom above the lowest, with another gap and another ranking of the magnetic orders.", "The ground state's moments on neptunium are the spins alone, without the orbital moments that spin–orbit coupling brings. The real moments on neptunium, and their order, may be quite different, or they may vanish.", "The ground state's band edges weren't searched for again with spin–orbit coupling, so its gap with that may be too wide. The ground state's two gaps alone don't show whether spin–orbit coupling has inverted the bands.", "With moments on an open 5f shell, the gap in r²SCAN+rVV10 was typically one to two thirds of HSE06's in our tests, both without spin–orbit coupling, which may narrow them.", "With spin–orbit coupling a gap in r²SCAN+rVV10 is usually too narrow, unless the bands are inverted, so it needn't be nearer the real one than the gap without.", "r²SCAN+rVV10 can choose the wrong magnetic order, or give one to a crystal that really has none."], "caution": "Some of these results are doubtful; see the notes after them.", "values": {"refractive_index_at_long_wavelengths": 2.64, "electronic_permittivity": 6.97, "refractive_index_at_589_nm": 2.78, "refractive_index_at_589_nm_by_polarisation": {"along a": 2.66, "along b": 2.77, "along c": 2.91}, "birefringence_at_long_wavelengths": 0.142, "birefringence_at_589_nm": 0.252, "abbe_number": null, "onset_of_direct_absorption_at_1_per_μm_eV": 1.66, "onset_above_band_gap_eV": 0.26, "onset_of_direct_absorption_at_10_per_μm_eV": 2.86, "direct_absorption_at_589_nm_per_μm": 4.9, "efficiency_of_an_ideal_solar_cell_0.5_μm_thick_by_direct_absorption_percent": 25.1}, "structure": {"cell": {"a": 4.589, "b": 14.887, "c": 11.702}, "sites": [["Li", "4c", 0, 0.4728, 0.25], ["Ba", "4c", 0, 0.7496, 0.25], ["Np", "4a", 0, 0, 0], ["Te", "4c", 0, 0.0748, 0.25], ["Te", "8f", 0, 0.3612, 0.0624]], "relaxed_in": "r²SCAN+rVV10", "starting_structure": "a calculated one from the Open Quantum Materials Database"}, "ground_state": {"method": "r²SCAN+rVV10", "program": "dft", "energy_above_hull_meV_per_atom": 0, "magnetic_order": "antiferromagnetic"}, "notes_on_the_results": {"notes": ["Every transition is moved up by 0.59 eV, which makes the least direct gap 1.40 eV, as in HSE06. That is also its band gap.", "The transition across r²SCAN+rVV10's least direct gap is weak: its Kane energy 2|p|²/m is 0.08 eV, as a mean over polarisations (0.00 along a, 0.00 along b and 0.24 along c). The first transition at that point whose mean Kane energy is 1 eV or more lies 1.74 eV higher.", "Some polarisation reaches 1 per μm at 1.63 eV, and at 1.80 eV all of them do, a spread of 0.16 eV. By axis, it is first reached at 1.64 eV along a, 1.80 eV along b and 1.64 eV along c.", "Up to 8 eV, the mean ε₂, smoothed by 0.1 eV, has peaks of 1.5 at 2.0 eV, 9.2 at 4.3 eV and 9.3 at 5.9 eV.", "Light of 589 nm lies above the direct gap, so the index there is the real part of a complex one, which we haven't tested and which can change fast with the wavelength. The mean index rises by 0.0592 from 656 to 486 nm, for an Abbe number of 30.0, which doesn't count, since the crystal absorbs at or near those wavelengths.", "Sunlight (AM1.5G) offers 32.8 mA/cm² above the band gap of 1.40 eV, of which a film 500 nm thick on a mirror, with no reflection at its front, absorbs 24.9. With only the radiative loss of a perfect absorber with that gap, a film's efficiency would be 25.1%."]}, "run_times": {"this_property": ["HSE06 single point with band energies, 2 runs (24 atoms, 6 k-points, bands at 6 k-points, spin-polarised): 11 to 12 min each on 32 vCPUs (Intel Xeon).", "PBEsol+U single point, 2 runs (24 atoms, 4 k-points, spin-polarised): 34 s to 8.8 min each on 4 vCPUs (Intel Xeon).", "PBEsol+U search for the lowest filling of the orbitals (24 atoms, 4 k-points, spin-polarised, light settings): 6.0 min on 4 vCPUs (Intel Xeon).", "r²SCAN+rVV10 single point with independent-particle optics, 2 runs (24 atoms, 48 k-points, spin-polarised): 4.6 min (1 k-point for the optics, 108 empty bands) and 47 min (205 empty bands, k·p interpolation between the k-points) on 16 vCPUs (Intel Xeon).", "Together these used 27 vCPU-hours."]}}